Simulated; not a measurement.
{"formula": "SrRuGa", "space_group": "P4/nmm", "property": "Mössbauer parameters", "of": {"nucleus": "99Ru"}, "method": {"name": "r²SCAN", "program": "dft", "known_error": "In our tests its isomer shifts missed 11 measured ones by 0.06 mm/s on average, of a range of 1.9."}, "notes": ["The parameters are for atoms at rest. Velocities are for the γ ray of 89.4 keV. The coupling is eQVzz, for the excited level's tabulated quadrupole moment Q of +231 mb (Stone, IAEA, INDC(NDS)-0833, 2021).", "The isomer shift is against Ru metal, from the density at the nucleus by a straight line that is fitted to the measured shifts of 11 sites. Four of those are complex ions, which we calculated in salts of our own choice. We haven't compared this nucleus's calculated couplings with measured ones."], "values": {"sites": {"Ru": {"isomer_shift_mm_per_s": -0.55, "quadrupole_coupling_mm_per_s": 0.67, "Vzz_1e21_V_per_m2": 8.71, "asymmetry": 0, "Vzz_axis": "along c"}}}, "structure": {"origin_choice": 2, "cell": {"a": 4.587, "c": 6.78}, "sites": [["Sr", "2c", 0.25, 0.25, 0.3138], ["Ru", "2a", 0.75, 0.25, 0], ["Ga", "2c", 0.25, 0.25, 0.8545]], "relaxed_in": "r²SCAN", "starting_structure": "a calculated one from the Open Quantum Materials Database"}, "ground_state": {"method": "r²SCAN", "program": "dft", "energy_above_hull_meV_per_atom": 14, "magnetic_order": "none"}, "notes_on_the_results": {"notes": ["By Löwdin's projections, Ru's d orbitals hold 7.57 electrons, and dxy + dx²−y² − (dxz + dyz)/2 − dz² is −0.22, with z along the axis of Vzz. These counts move charge from anions to cations, so they compare only between sites with like neighbours, and to about 0.03 electron. A positive imbalance makes Vzz more positive, but uneven p orbitals, which aren't counted, often outweigh it."]}, "run_times": {"this_property": ["r²SCAN single point with electric field gradients (6 atoms, 2,704 k-points): 11 s on 16 vCPUs (AMD EPYC).", "r²SCAN single point with electric field gradients (6 atoms, 1,372 k-points): 23 s on 4 vCPUs (AMD EPYC).", "r²SCAN single point (6 atoms, 640 k-points): 20 s on 4 vCPUs (AMD EPYC).", "Together these used 5.8 vCPU-minutes."]}}